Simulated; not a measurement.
{"formula": "Ca2CoAgN", "space_group": "P4/mmm", "property": "magnetic ordering temperature, exchange couplings and magnons", "method": {"name": "r²SCAN linear response, with a classical Monte Carlo", "program": "The DFT code and UppASD 6.0.2"}, "notes": ["The spins are turned slightly, with all the electrons free to relax, and the energy is mapped on E = −Σ J e·e over pairs of unit vectors, so a positive J favours parallel spins.", "The Curie–Weiss temperature is much rougher than an ordering temperature, and can have the wrong sign where couplings compete.", "A coupling's neighbours are the number of such pairs that an atom of its first site has, on average.", "The remaining notes are on the crystal's structure and ground state.", "r²SCAN can give a metal moments that are too large, or that the real one lacks, and can choose the wrong order.", "r²SCAN puts the magnetic metals Cr, Fe and Co too low in energy beside many of their compounds, so this crystal's energy above the hull may be too high."], "caution": "Some of these results are doubtful; see the notes after them.", "structure": {"cell": {"a": 5.062, "c": 3.553}, "sites": [["Ca", "2e", 0, 0.5, 0.5], ["Co", "1a", 0, 0, 0], ["Ag", "1c", 0.5, 0.5, 0], ["N", "1b", 0, 0, 0.5]], "relaxed_in": "r²SCAN", "starting_structure": "a calculated one from the Alexandria database"}, "values": {"neel_temperature_K": 318, "mean_field_temperature_K": 706, "curie_weiss_temperature_K": -641, "model_keeps_the_order": true, "magnon_bandwidth_meV": 553, "mean_spins_with_what_they_induce_μB": {"Co": 0.72}, "chief_couplings": [{"pair": "Co–Co", "distance_Å": 3.55, "neighbours": 2, "spins": "opposed", "J_meV": -84.2}, {"pair": "Co–Co", "distance_Å": 5.06, "neighbours": 4, "spins": "parallel", "J_meV": 0.8}, {"pair": "Co–Co", "distance_Å": 6.18, "neighbours": 8, "spins": "opposed", "J_meV": -0.7}, {"pair": "Co–Co", "distance_Å": 7.99, "neighbours": 8, "spins": "opposed", "J_meV": 1.6}]}, "ground_state": {"method": "r²SCAN", "program": "dft", "energy_above_hull_meV_per_atom": 57, "magnetic_order": "antiferromagnetic"}, "notes_on_the_results": {"notes": ["In this calculation it is a metal.", "All of one atom's couplings add up to: Co +183 meV. In such a sum each counts as positive where it favours this order. The model fades them out between 12 and 24 Å, and each sum is of the faded ones, though the chief couplings are given whole. In the model, parallel spins lie 174 meV per spin above this order, with the structure held.", "In the model this order is stable against every small turn, so no spiral, canting or other order lies lower.", "Moments this small change their size as they turn, which the model leaves out, so the temperatures may be wrong by a factor of two or more.", "The magnons are from linear spin-wave theory without anisotropy, and long waves travel at 320 km/s in the fastest direction. The long waves' speed in the slowest direction couldn't be settled. But the long waves depend too much on distant couplings for that to be given as a value. The higher magnons would be broadened by the electrons' spin flips. The model holds these small moments at a fixed size, so its magnons may be far off.", "The response is on a k-mesh of 500 points, with a smearing of 0.1 eV.", "A metal's distant couplings converge slowly. In our test on 142 metals of up to 16 atoms, by the force theorem, a k-mesh 1.5 times as fine, with the couplings faded out by 36 Å, changed the mean-field temperature by a median 1%. It changed those stiffnesses and magnon speeds that we would give as values by a median 3%, and one in ten by over 14%, and it reversed the order's stability against small turns in 9 of the metals."]}, "run_times": {"this_property": ["r²SCAN single point (10 atoms, 96 k-points, spin-polarised, light settings): 9 s on 4 vCPUs (AMD EPYC).", "r²SCAN single point with exchange couplings (10 atoms, 500 k-points, spin-polarised): 2.8 min on 8 vCPUs (Intel Xeon).", "UppASD, classical Heisenberg Monte Carlo temperature scan with the model's ground state and spin waves (2 spins and 656 couplings per cell, supercells of some thousands of spins): 3.7 min on 2 vCPUs (AMD EPYC).", "Together these used 30 vCPU-minutes."]}}